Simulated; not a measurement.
{"formula": "C18H6Mn3O12", "space_group": "P2_1/c", "property": "refractive index and optical absorption", "method": {"name": "r²SCAN+rVV10 by independent particles, moved to HSE06's gap, without excitons, local fields, phonons or spin–orbit coupling", "program": "dft", "known_error": "We have no test on magnets, and in our tests on 54 other crystals with direct gaps over 1.2 eV, it missed the refractive index measured below the gap by 3% on average."}, "notes": ["The onsets share the error of HSE06's gap. In our tests on eight chalcogenides of divalent manganese, HSE06 missed the measured gap by 0.3 eV on average, and was about 1 eV too narrow in the one oxide.", "Coordinates of k are in the reciprocal axes of the conventional cell.", "The remaining notes are on the crystal's structure and ground state.", "Without a U, the gap in r²SCAN+rVV10 of a compound with moments on an open d shell can be several times too narrow.", "r²SCAN+rVV10 can choose the wrong magnetic order, or give one to a crystal that really has none."], "caution": "Some of these results are doubtful; see the notes after them.", "values": {"refractive_index_at_long_wavelengths": 1.84, "electronic_permittivity": 3.38, "refractive_index_at_589_nm": 1.89, "refractive_index_at_589_nm_by_polarisation": {"along b": 1.68, "at 13° from c": 1.94, "at 22° from a": 2.02}, "birefringence_at_long_wavelengths": 0.3, "birefringence_at_589_nm": 0.337, "abbe_number": 24, "onset_of_direct_absorption_at_1_per_μm_eV": 3.13, "onset_above_band_gap_eV": 0.04, "onset_of_direct_absorption_at_10_per_μm_eV": 4.66, "direct_absorption_at_589_nm_per_μm": 0, "efficiency_of_an_ideal_solar_cell_0.5_μm_thick_by_direct_absorption_percent": 1.6}, "structure": {"cell": {"a": 11.298, "b": 6.475, "c": 12.737, "beta": 124.5}, "sites": [["Mn", "2a", 0, 0, 0], ["Mn", "4e", 0.0961, 0.2155, 0.2731], ["H", "4e", 0.3837, 0.6587, 0.4285], ["H", "4e", 0.3734, 0.1624, 0.0281], ["H", "4e", 0.4388, 0.619, 0.0726], ["C", "4e", 0.1386, 0.6711, 0.2201], ["C", "4e", 0.1666, 0.6201, 0.9852], ["C", "4e", 0.2736, 0.658, 0.2259], ["C", "4e", 0.2877, 0.6448, 0.1232], ["C", "4e", 0.3044, 0.1479, 0.1968], ["C", "4e", 0.3967, 0.6571, 0.3506], ["C", "4e", 0.4262, 0.638, 0.1501], ["C", "4e", 0.4524, 0.1496, 0.226], ["C", "4e", 0.4678, 0.1563, 0.125], ["O", "4e", 0.048, 0.6854, 0.6608], ["O", "4e", 0.0491, 0.7201, 0.9374], ["O", "4e", 0.12, 0.547, 0.2864], ["O", "4e", 0.1905, 0.5021, 0.9216], ["O", "4e", 0.2039, 0.1162, 0.082], ["O", "4e", 0.2878, 0.1775, 0.2857]], "relaxed_in": "r²SCAN+rVV10", "starting_structure": "a measured one from the Crystallography Open Database"}, "ground_state": {"method": "r²SCAN+rVV10", "program": "dft", "energy_above_hull_meV_per_atom": 182, "magnetic_order": "ferrimagnetic", "kind_of_order_is_decided_in_this_method": false}, "notes_on_the_results": {"notes": ["Every transition is moved up by 1.68 eV, which makes the least direct gap 3.11 eV, as in HSE06. That is also its band gap, to within 0.02 eV.", "The transition across r²SCAN+rVV10's least direct gap, at the zone-boundary point k = (0.5, 0, 0), is weak: its Kane energy 2|p|²/m is 0.02 eV, as a mean over polarisations. That is summed over the 2 transitions within about 0.03 eV of the lowest. The first transition at that point whose mean Kane energy is 1 eV or more lies 2.24 eV higher.", "Some polarisation reaches 1 per μm at 3.11 eV, but from 3.39 to 3.72 eV none does, and only at 4.60 eV do they all. The first polarisation lies along b and the last nearly perpendicular to the ab plane, 90° apart. In between, the strongest absorption falls back to 0.00 per μm, at 3.54 eV.", "Up to 10 eV, the mean ε₂, smoothed by 0.1 eV, has peaks of 1.1 at 4.8 eV, 4.0 at 6.0 eV and 3.5 at 6.5 eV.", "Sunlight (AM1.5G) offers 1.4 mA/cm² above the band gap of 3.09 eV, of which a film 500 nm thick on a mirror, with no reflection at its front, absorbs 0.6. With only the radiative loss of a perfect absorber with that gap, a film's efficiency would be 1.6%. That is as uncertain as the absorption near the edge.", "The shift exceeds the gap that it corrects, so the strength of the absorption near the edge is uncertain. Where that absorption is strong, the index is uncertain too, even at long wavelengths. In a magnet one shift for all transitions is crude, and those within an ion's own shell, which colour many such crystals, are missing.", "A weaker band lies below the main absorption, and the onset at 1 per μm may be either's.", "The remaining notes are on the crystal's structure and ground state.", "The magnetic order is undecided, since the lowest states are too close to rank with confidence.", "The gap depends on the order: in r²SCAN+rVV10 and on the same k-points, another state, with opposed spins and no net moment, has a gap that is 0.07 eV wider."]}, "run_times": {"this_property": ["HSE06 single point with band energies (78 atoms, 12 k-points, bands at 7 k-points, spin-polarised): 1.8 min on 32 vCPUs (AMD EPYC).", "r²SCAN+rVV10 single point with independent-particle optics (78 atoms, 48 k-points, 12-point k-mesh for the optics, 417 bands, k·p interpolation between the k-points, spin-polarised): 2.1 min on 16 vCPUs (AMD EPYC).", "r²SCAN+rVV10 single point with independent-particle optics (78 atoms, 48 k-points, 1 k-point for the optics, 123 empty bands, spin-polarised): 3.0 min on 16 vCPUs (AMD EPYC).", "Together these used 2.4 vCPU-hours."]}}